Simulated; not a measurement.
{"formula": "Pb6SeS5", "space_group": "C2/m", "property": "lattice thermal conductivity", "of": {"temperature_K": 300}, "method": {"name": "the phonons' Boltzmann equation with three-phonon, four-phonon and isotope scattering, and wave-like tunnelling between branches, on forces from r²SCAN+rVV10", "program": "The DFT code, phono3py 4.13 and FourPhonon 1.3, with our own scripts for the force constants", "known_error": "In our tests near 300 K, some in PBEsol, crystals that were too anharmonic for this method or had imaginary modes came out at 0.3 to 4 times the measured value."}, "notes": ["Se and S are ordered here on sites with like surroundings, over which a real sample may mix them at random. The conductivity is the ordered model's. Scattering by disorder is left out, so the disordered alloy's may be several times lower, above all where it mixes unlike masses.", "An element's sites are numbered in the order in which the structure lists them.", "Wavevectors q are in the reciprocal axes of the conventional cell. After ≡ comes the shortest equivalent one.", "The vibrations are calculated without spin–orbit coupling, which can shift them with such heavy atoms.", "The remaining notes are on the crystal's structure and ground state.", "The ground state's two gaps alone don't show whether spin–orbit coupling has inverted the bands.", "Without spin–orbit coupling, the gap in r²SCAN+rVV10 of a compound of Pb, Bi or Po can be far wider than the real one, as it is in PbTe and Bi₂Te₃.", "With spin–orbit coupling a gap in r²SCAN+rVV10 is usually too narrow, unless the bands are inverted, so it needn't be nearer the real one than the gap without."], "caution": "Some of these results are doubtful; see the notes after them.", "values": {"conductivity_W_per_m_K": null}, "structure": {"cell": {"a": 7.317, "b": 12.682, "c": 7.319, "beta": 109.51}, "sites": [["Pb", "4i", 0.2546, 0, 0.7455], ["Pb", "8j", 0.2459, 0.3303, 0.7476], ["Se", "2a", 0, 0, 0], ["S", "2d", 0, 0.5, 0.5], ["S", "4g", 0, 0.3321, 0], ["S", "4h", 0, 0.1639, 0.5]], "relaxed_in": "r²SCAN+rVV10", "starting_structure": "a calculated one from the Alexandria database"}, "ground_state": {"method": "r²SCAN+rVV10", "program": "dft", "energy_above_hull_meV_per_atom": 3, "magnetic_order": "none"}, "notes_on_the_results": {"notes": ["The conductivity isn't settled, since at 300 K the calculated widths of its phonons are on average 10.5% of their frequencies, and we trust this perturbation theory only up to 8%. The fitted force constants give no imaginary phonon.", "The solution itself came to 1.25 W/(m K), as a mean over directions. That and the figures below may be far off, and count as no values. In our tests, crystals that were too anharmonic mostly came out at 0.4 to 0.9 times their measured conductivities, but CuI at 4 times. The force constants were fitted to the forces in 118 randomly displaced supercells, with Born charges found by perturbation theory with r²SCAN.", "By direction, the solution came to 1.27 W/(m K) along a, 1.24 along b and 1.29 along c, and its principal values are 1.18, 1.24 and 1.33. The lowest lies 31° from the normal to b and c.", "The heat capacity is 1.51 MJ/(m³ K). In displacements as large as classical thermal motion's, the cubic forces are 24% of the harmonic ones. The strongest bonds set that figure, which says little of a loosely held atom. Over all the modes, most of which carry little heat, the phonons' widths are on average 10.5% of their frequencies. Four-phonon collisions make 24% of the scattering of those that carry the heat.", "Half of the heat is carried by phonons below 40 cm⁻¹, and nine tenths below 130, in a spectrum that reaches 237. Half is carried by free paths of over 3.3 nm, in modes that hold 3.7% of the heat capacity. Half is carried by phonons that are faster than 1.5 km/s, and half by those that live longer than 2.3 ps. These medians follow whichever modes still carry the heat, so more scattering can raise them.", "By frequency, in steps of 20 cm⁻¹ from zero, the shares of the heat are 24, 27, 9, 12, 7, 10, 5, 3 and 2%, with 3% above 180. By branch, counted from the lowest at each wavevector, the first 6 carry 27, 12, 13, 1, 1 and 1%, and the other 30 together 45%.", "These are the 8 modes with the largest shares of the heat on this mesh of 810 wavevectors, each with its number of equivalent wavevectors, its frequency, speed and lifetime, and their joint share: branch 1 at q = (0, 1/5, 1/9), ×4, 11 cm⁻¹, 1.5 km/s, 62 ps, 1.9%; branch 3 at q = (0, 0, 1/9), ×2, 17 cm⁻¹, 3.2 km/s, 23 ps, 1.8%; branch 1 at q = (1/9, 1/5, 0), ×4, 11 cm⁻¹, 1.5 km/s, 59 ps, 1.8%; branch 3 at q = (1/9, 0, 0), ×2, 17 cm⁻¹, 3.2 km/s, 22 ps, 1.7%; branch 1 at q = (0, 1/5, 0), ×2, 8 cm⁻¹, 1.4 km/s, 98 ps, 1.5%; branch 3 at q = (0, 1/5, 0), ×2, 18 cm⁻¹, 3.5 km/s, 15 ps, 1.5%; branch 1 at q = (1/9, 0, −1/9), ×2, 9 cm⁻¹, 1.3 km/s, 87 ps, 1.2%; branch 2 at q = (1/9, 0, −1/9), ×2, 9 cm⁻¹, 1.3 km/s, 77 ps, 1.1%. The modes nearest Γ also stand for the longer waves that the mesh misses, so their shares, and those of the lowest frequencies, depend on the mesh. The four-phonon rates are sampled at random, so the lifetime and share of a mode that is scattered mostly that way can be far off.", "It would be 22% higher without four-phonon scattering, the same with one isotope of each element, and 1% lower by relaxation times, which treat every collision as resisting the flow. Tunnelling between modes gives 39% of it, or 0.49 W/(m K), which is left out of the shares of the heat above. Our own correction for the longest sound waves, which phono3py's mesh samples poorly, gives 5% of the conductivity. In grains of 100 nm, whose walls scatter every phonon, it is 1.15 W/(m K), or 92% as much. That includes 0.49 W/(m K) of tunnelling, which was calculated again with the walls' scattering added to the modes' widths. Of the heat in those grains, tunnelling aside, half is carried below 50 cm⁻¹ and nine tenths below 136, and the lowest three branches carry 45%. With tunnelling, the conductivity within such a grain is 1.17 W/(m K) along a, 1.12 along b and 1.19 along c. Tunnelling isn't calculated again for the mean values without four-phonon scattering and with one isotope of each element, but is held at 0.49 W/(m K).", "By the fitted force constants, the lowest optical mode at Γ is 43 cm⁻¹, with 72% of its kinetic energy on Pb (41% on Pb1 and 31% on Pb2), 16% on S and 12% on Se; and the lowest mode of the waves that double the cell, at the zone-boundary point q = (1, 0, 0) ≡ (0, 1, 0), is 32 cm⁻¹, with 96% of its kinetic energy on Pb (95% on Pb2). Under 40 cm⁻¹ the fit can be off by tens of cm⁻¹, and can hide a weak instability. A mode can be low because its atoms are heavy, so these shares needn't show which atom is held most loosely.", "At 300 K its phonons are strongly damped. Heat then also shifts their frequencies, which is left out, and can change the value by a third or more. This cell is nearly made up of copies of a smaller one, whose branches it folds together, so tunnelling's share isn't settled. In our test, on structures that a learned potential relaxed and with its forces, practically pure MgO, Si and AlN in cells of 16 to 64 atoms got 11 to 25% less conductivity than in their own cells, and up to 22% of it counted as tunnelling, against under 1%.", "A separate calculation of its harmonic spectrum, by frozen waves, found no imaginary mode at its own wavevectors."]}, "run_times": {"this_property": ["Drawing of randomly displaced supercells: 1 s on 4 vCPUs (Intel Xeon).", "r²SCAN+rVV10 single point, 122 runs: from 12 s (60 atoms, 4 k-points) to 1.7 min (60 atoms, 16 k-points) on 16 vCPUs (Intel Xeon), summing to 76 min.", "r²SCAN DFPT permittivity and Born charges with their ground state (12 atoms, 5×5×5 k-mesh, further k-points of its own for the field's response): 8.7 min on 16 vCPUs (Intel Xeon).", "phono3py and FourPhonon, phonon Boltzmann transport with three-phonon scattering and randomly sampled four-phonon processes, after a fit of force constants to given forces (12 atoms, 810 three-phonon q-points): 7.4 min on 16 vCPUs (AMD EPYC).", "Together these used 25 vCPU-hours."]}}